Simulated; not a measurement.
{"formula": "GdMn2Ge2", "space_group": "I4/mmm", "property": "relaxed structure and formation energy", "method": {"name": "r²SCAN", "program": "dft", "known_error": "On magnetic metals in our tests, it missed measured formation enthalpies by 0.08 eV per atom and volumes by 2% on average. Its competing phases and elements may have used one too. Put on one zero, their energies agreed within 0.13 meV per atom in nine of ten, but about one magnetic run in fifty ended in another state."}, "notes": ["A learned potential took the relaxation's first steps, and DFT finished it. No distortion of lower symmetry was looked for, except any that an order of spins or orbitals brings, so the crystal may be unstable against one.", "The hull is built from a list of measured and predicted phases of these elements, in the same method. Most of those were relaxed by a learned potential and then loosely by DFT, which in a few left the potential's cell as it was.", "In our tests the cohesive energies of 22 transition metals missed by 0.4 eV per atom on average, and a compound carries its elements' errors in proportion.", "The states at the Fermi level are averaged over about 0.1 eV.", "Our list of phases has no other structure of this formula, so none was compared.", "r²SCAN can give a metal moments that are too large, or that the real one lacks, and can choose the wrong order.", "r²SCAN's large moments on Mn made several metals' volumes over 5% too large in our tests."], "caution": "Some of these results are doubtful; see the notes after them.", "values": {"formation_energy_eV_per_atom": -0.577, "energy_above_hull_meV_per_atom": 0, "cohesive_energy_eV_per_atom": 4.22, "band_gap_eV": 0.0, "states_at_fermi_level_per_eV_per_atom": 0.51, "unenhanced_sommerfeld_coefficient_mJ_per_K2_per_mol_of_atoms": 1.21, "density_g_per_cm3": 7.46, "volume_Å3_per_atom": 18.35, "magnetic_order": "antiferromagnetic", "kind_of_order_is_decided_in_this_method": false, "net_moment_μB_per_formula_unit": 0.0, "dimensions_of_bonding": 3, "is_polar": false, "nearest_neighbours_Å": {"Mn–Ge": 2.52, "Gd–Ge": 3.15}, "neighbours": {"Gd": "8 Ge at 3.15 Å and 8 Mn at 3.43 Å", "Mn": "4 Ge at 2.52 Å, 4 Mn at 2.88 Å and 4 Gd at 3.43 Å", "Ge": "4 Mn at 2.52 Å, 1 Ge at 2.57 Å and 4 Gd at 3.15 Å"}, "lowest_mixture_of_other_formulas": [{"formula": "Gd3Mn2Ge4", "space_group": "C2/m", "share_of_atoms": 0.6, "formation_energy_eV_per_atom": -0.718, "structure_is_by_analogy": true}, {"formula": "Mn5Ge3", "space_group": "P6_3/mcm", "share_of_atoms": 0.213, "formation_energy_eV_per_atom": -0.193, "structure_is_from": "the Materials Project"}, {"formula": "Mn5Ge2", "space_group": "Ibam", "share_of_atoms": 0.187, "formation_energy_eV_per_atom": -0.169, "structure_is_from": "the Materials Project"}], "energy_above_that_mixture_meV_per_atom": -74}, "measured": ["The measured magnetic order is ferrimagnetic, with the Gd moments opposed to the Mn moments, by magnetisation and resistivity measurements (quoted by Khan et al., Molecules, 2022).", "The measured ordered moment of its Mn atoms is 2.1 ± 0.2 μB, at 5 K, by neutron diffraction, on a powder (from a paper on the web site core.ac.uk).", "The measured Néel temperature of its Mn atoms is 365 K, becoming ferrimagnetic below 96 K, by magnetic susceptibility, on a polycrystal (from a paper on the web site core.ac.uk).", "The measured direction of the moments is along c, by neutron and resonant x-ray scattering (quoted by Tam et al., arXiv:2603.08524, 2026).", "A real order can be non-collinear, or repeat over a longer distance than any of the few arrangements that are calculated.", "An ordered moment that is measured by neutrons includes the orbital part, and in an antiferromagnet is lowered by zero-point fluctuations of the spins, while a calculated one is the spin within a sphere.", "Measured: saturation moment per atom 0.62 μB (tetragonal ThCr2Si2-type, 5 K, vibrating sample magnetometry)."], "structure": {"cell": {"a": 4.073, "c": 11.059}, "sites": [["Gd", "2a", 0, 0, 0], ["Mn", "4d", 0, 0.5, 0.25], ["Ge", "4e", 0, 0, 0.3839]], "relaxed_in": "r²SCAN", "before_relaxation": {"source": "a calculated one from the Materials Project", "space_group": "I4/mmm", "cell": {"a": 4.117, "c": 11.063}, "sites": [["Gd", "2a", 0, 0, 0], ["Mn", "4d", 0, 0.5, 0.25], ["Ge", "4e", 0, 0, 0.388]]}}, "notes_on_the_results": {"notes": ["The formation energy is relative to ferromagnetic hcp Gd, antiferromagnetic δ-Mn (lower in r²SCAN than its usual form) and diamond Ge.", "The relaxed crystal is itself among the listed phases, one from the Materials Project, and the Materials Project or the COD lists a sample in its space group.", "The magnetic order is undecided, since the lowest states are too close to rank with confidence.", "In its magnetic order, a distortion strains the crystal by up to 0.3%, which is averaged out in the structure that is given."]}, "run_times": {"relaxation_and_ground_state": ["r²SCAN single point, 12 runs (spin-polarised): from 6 s (5 atoms, 128 k-points) to 21 s (10 atoms, 200 k-points, light settings) on 4 vCPUs (AMD EPYC), summing to 2.5 min.", "r²SCAN single point, 4 runs (10 atoms, spin-polarised): from 8 s to 18 s (both of those: 288 k-points, light settings) on 16 vCPUs, summing to 53 s.", "r²SCAN relaxation, 2 runs (5 atoms, spin-polarised): 20 s (400 k-points, 6 steps) and 30 s (512 k-points, 8 steps) on 4 vCPUs (AMD EPYC).", "r²SCAN relaxation (10 atoms, 196 k-points, spin-polarised, 6 steps): 13 s on 16 vCPUs (AMD EPYC).", "r²SCAN single point with band energies (10 atoms, 432 k-points, bands at 224 k-points, spin-polarised): 19 s on 16 vCPUs (AMD EPYC).", "Together these used 36 vCPU-minutes."]}}